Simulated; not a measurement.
{"formula": "Y2InAl", "space_group": "P4/mmm", "property": "optical response and colour of a metal", "method": {"name": "r²SCAN", "program": "dft", "known_error": "In our tests on 21 metals, its reflectance near 633 nm missed the measured one by 4 percentage points in the median, but by 19 to 28 in copper, TiN and AuAl₂, and in an earlier test by 38 in VN."}, "notes": ["The spectrum is that of independent particles, without local fields or spin–orbit coupling. The free electrons' damping isn't calculated, but taken as 0.1 eV. The transitions between bands are smeared by 0.1 eV, and their lifetimes, which would smooth peaks and dips, are left out.", "A reflectance is a flat surface's at normal incidence, and the colour is that of its mirror reflection in daylight. They and ε are means over polarisations. The film is free-standing and has that mean ε, and the sunlight is AM1.5G. The sphere is far smaller than the wavelength, and a value for a range is a mean over photon energy.", "The lowest plasmon is taken as the first energy at which ε₁ rises through zero with an ε₂ under 2, or under 5 if that zero is sharp. The strongest peak of energy loss can lie far higher. Over 8 eV ε₁ often grazes zero, so the plasmon can be many eV wide, and another zero could have counted. Its energy hasn't been tested against measurement."], "values": {"unscreened_plasma_energy_of_free_electrons_eV": 3.54, "least_unscreened_plasma_energy_over_polarisations_eV": 3.33, "polarisation_of_plasmon_and_onset": "none, as they are those of the mean ε", "lowest_plasmon_eV": 12.9, "interband_onset_eV": null, "reflectance_percent": {"450 nm": 61, "550 nm": 61, "633 nm": 62, "650 nm": 62}, "permittivity_at_633_nm": {"ε1": -4.3, "ε2": 28}, "interband_ε2": {"0.5 eV": 11, "0.75 eV": 14, "1 eV": 24, "1.25 eV": 41, "1.5 eV": 39, "2 eV": 27, "3 eV": 13, "5 eV": 4.8}, "plasmonic_quality_−ε1/ε2_at_633_nm": 0.15, "colour_CIELAB": {"L*": 82, "a*": 1, "b*": 0, "C*": 1}, "sunlight_absorbed_by_an_opaque_piece_percent": 40, "daylight_through_a_10_nm_film_percent": 18, "width_of_hyperbolic_range_eV": 0.0, "absorption_of_a_small_sphere_in_water_um2_per_um3": {"400 to 700 nm": 13, "700 to 1350 nm": 3.2}, "mean_interband_ε2_from_800_to_2500_nm": 27}, "structure": {"cell": {"a": 3.658, "c": 7.46}, "sites": [["Y", "2g", 0, 0, 0.2597], ["In", "1c", 0.5, 0.5, 0], ["Al", "1d", 0.5, 0.5, 0.5]], "relaxed_in": "r²SCAN", "starting_structure": "a calculated one from the Alexandria database"}, "ground_state": {"method": "r²SCAN", "program": "dft", "energy_above_hull_meV_per_atom": 75, "magnetic_order": "none"}, "notes_on_the_results": {"notes": ["The free electrons' plasma energy is 3.54 eV (3.6 across c and 3.3 along c). The mean ε₁ first rises through zero at 0.62 eV, but with an ε₂ of 18 that is too damped to count as a plasmon. The lowest zero that is sharp, or has little loss, is the plasmon at 12.90 eV.", "Up to 8 eV, the mean ε₂ of the transitions between bands has local peaks of 41 at 1.4 eV and 7.4 at 6.3 eV. It is already over 1 at 0.3 eV, the lowest energy that is looked at, so no onset is given. A clear window, in which it stays under 1 just above the plasmon, is looked for only where the plasmon lies under 5 eV.", "The absorption of a small sphere of it in water has no strong, clear peak between 0.5 and 5 eV, but rises to 104 μm² per μm³ by 5 eV. The sphere's plasmon needs ε₁ near −3.5 and a small ε₂."]}, "run_times": {"this_property": ["r²SCAN single point with independent-particle optics (4 atoms, 576 k-points, 60 bands, k·p interpolation between the k-points): 32 s on 4 vCPUs (AMD EPYC)."]}}